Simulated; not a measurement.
{"formula": "PdIrVS4", "space_group": "Imma", "property": "electric field gradients and quadrupole couplings", "method": {"name": "r²SCAN", "program": "dft", "known_error": "These runs use the DFT code's usual PAW data, as the ground state did."}, "notes": ["The gradients are for atoms at rest. Vzz is the tensor's principal value of largest size. A coupling is the size of eQVzz/h, for the isotope's tabulated quadrupole moment Q (Stone, IAEA, INDC(NDS)-0833, 2021). A site's number counts its element's sites in the structure's order.", "Spin–orbit coupling is left out, which can move the gradients at and beside Ir. In our tests it moved some heavy elements' by next to nothing, and Bi's in Bi₂Se₃ by over half.", "The gradients are those of the magnetic state, whose order, uneven filling of the orbitals or slight distortion can give a site a gradient or an asymmetry that the structure's symmetry forbids. Where it makes a site's atoms differ, the largest is given. An NQR line leaves out the hyperfine field of that order, which would split it.", "The remaining notes are on the crystal's structure and ground state.", "Without a U, r²SCAN can turn an insulating sulfide or selenide with moments into a metal, as r²SCAN did GaV₄S₈ in our tests, though most such metals had no gap in HSE06 either.", "r²SCAN can give a metal moments that are too large, or that the real one lacks, and can choose the wrong order."], "caution": "Some of these results are doubtful; see the notes after them.", "structure": {"cell": {"a": 7.04, "b": 7.375, "c": 9.456}, "sites": [["Pd", "4e", 0, 0.25, 0.6265], ["Ir", "4a", 0, 0, 0], ["V", "4c", 0.25, 0.25, 0.25], ["S", "8h", 0, 0.0274, 0.2508], ["S", "8i", 0.2139, 0.25, -0.005]], "relaxed_in": "r²SCAN", "starting_structure": "a calculated one from the Alexandria database"}, "values": {"sites": {"Pd": {"Vzz_1e21_V_per_m2": null}, "Ir": {"Vzz_1e21_V_per_m2": -6.45, "asymmetry": 0.1, "Vzz_axis": "at 39° to its shortest bond (to S)", "isotope": "191Ir", "quadrupole_coupling_size_MHz": 127, "highest_NQR_line_MHz": 63.7}, "V": {"Vzz_1e21_V_per_m2": -4.58, "asymmetry": 0.39, "isotope": "51V", "quadrupole_coupling_size_MHz": 5.76, "highest_NQR_line_MHz": 1.21}, "S1": {"Vzz_1e21_V_per_m2": 6.65, "asymmetry": 0.66, "isotope": "33S", "quadrupole_coupling_size_MHz": 11.2, "highest_NQR_line_MHz": 5.97}, "S2": {"Vzz_1e21_V_per_m2": -7.25, "asymmetry": 0.16, "isotope": "33S", "quadrupole_coupling_size_MHz": 12.2, "highest_NQR_line_MHz": 6.11}}}, "ground_state": {"method": "r²SCAN", "program": "dft", "energy_above_hull_meV_per_atom": 95, "magnetic_order": "ferromagnetic", "kind_of_order_is_decided_in_this_method": false}, "notes_on_the_results": {"notes": ["In 10²¹ V/m², Vzz comes out as +2.35 (asymmetry 0.59) at Pd. That isn't given as a value, since it's what is left of large parts that cancel, on which our codes have disagreed.", "Among the atoms of Ir, Vzz lies along 2 different directions.", "By Löwdin's projections in the DFT code, Ir's d orbitals hold 7.80 electrons, and dxy + dx²−y² − (dxz + dyz)/2 − dz² is +0.07, with z along the axis of Vzz. These counts move charge from anions to cations, so they compare only between sites with like neighbours, and to about 0.03 electron. A positive imbalance makes Vzz more positive, but uneven p orbitals, which aren't counted, often outweigh it.", "The gradient at Ir is less sure than the known error says.", "At V, S1 and S2, a coarser mesh of k-points may change the gradient by up to a quarter, or by 0.04 × 10²¹ V/m² where it is small.", "The remaining notes are on the crystal's structure and ground state.", "The magnetic order is undecided, since the lowest states are too close to rank with confidence."]}, "run_times": {"this_property": ["r²SCAN single point with electric field gradients (14 atoms, 9×9×9 k-mesh, spin-polarised): 2.2 min on 16 vCPUs (Intel Xeon).", "r²SCAN single point with electric field gradients on a coarser k-mesh as a check (14 atoms, 7×7×7 k-mesh, spin-polarised): 4.2 min on 4 vCPUs (Intel Xeon).", "r²SCAN single point (14 atoms, 8×8×8 k-mesh, spin-polarised): 58 s on 16 vCPUs (AMD EPYC).", "Together these used 67 vCPU-minutes."]}}